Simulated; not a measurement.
{"material": "YPt₂ on GaP(001)", "family": "metallic compounds on III–V and II–VI semiconductors", "design": {"semiconductor": "GaP", "face": "(001)", "contact": "YPt2"}, "name": "YPt₂ on GaP(001)", "semiconductor": "GaP", "semiconductor_face": "(001)", "contact": "YPt2", "contact_structure": "relaxed from COD 2310882", "contact_space_group": "Fd-3m", "spin": "none, so any magnetic order is left out", "terminating_element": null, "segregated_element": null, "method": "Periodic cells of alternating semiconductor and contact, each with two interfaces and its own orientation of the contact, which takes the strain. The learned potential PET-MAD chose each cell's endings and arrangement. Our DFT code then relaxed all but the semiconductor's middle in r²SCAN (PAW, 480 eV). A barrier joins r²SCAN's Fermi level to the bulk's HSE06 band edges through the electrostatic potential in that middle, with spin–orbit coupling in the valence edge. It and the interface energy are means of the cell's two interfaces. The interface energy is against the bulk semiconductor and the strained contact, whose strain energy is the learned potential's, at the chemical potentials given, which are in the middle of any range that is left free, and against the pure element for any added atoms. That with no reservoir has each cell at the potentials that favour it least, of those that the two crystals allow. A relaxation has settled once its forces are under 0.12 eV/Å and the next step promises under 0.03 eV, or once they are under 0.35 eV/Å and two steps have gained under 0.03 eV.", "check_against_measurements": {"summary": "This method failed its comparison with measurements on such contacts. Against 47 published barriers of cleanly laid contacts on III–V crystals, nearly all pure metals and two on an antimony-covered face, it was 0.30 eV off (root mean square), and 0.19 eV too low on average. The difference between two contacts on one crystal was 0.22 eV off, which is worse than the 0.17 eV of predicting none, though the difference between two semiconductors under one metal did beat that. These compounds, the ordered alloys and interface energies are unchecked. So these values are this method's, and aren't known to be a real contact's.", "properties": {}}, "notes": ["every interface is clean and at 0 K; the search lets the outer 3 to 4 Å of each crystal mix, which for a reactive metal can take up most or all of the contact, as that may be only 11 Å thick", "the search is short and can miss the lowest arrangement, and the barriers have no image lowering or band bending", "the k-mesh is shifted to leave out the zone's centre, so states at a band's very edge aren't sampled; a negative barrier means that the Fermi level lies in the band, and its size is rough", "VASP supplied the band edges' small steps from the k-mesh to the true extrema, and the spin–orbit shift"], "caution": "Some of these results are doubtful; see the notes after them.", "electron_barrier_eV": 0.96, "hole_barrier_eV": 1.27, "hse06_band_gap_eV": 2.23, "interface_energy_J_per_m2": 0.53, "interface_energy_with_no_reservoir_J_per_m2": 1.51, "values_are": "means over the cells", "cells_without_a_result": 0, "barrier_standard_error_eV": 0.23, "barrier_standard_error_is": "from these cells' scatter", "chemical_potentials_against_the_elements_eV": {"Ga": -0.53, "P": -0.53, "Y": -1.78, "Pt": -0.89}, "cells": [{"contact_face": "(100)", "contact_strains_percent": [0.8, 0.8], "area_angstrom2": 59.4, "formula": "Ga32P36Pt30Y19", "electron_barrier_eV": 0.73, "hole_barrier_eV": 1.51, "interface_energy_J_per_m2": 0.57, "rough_electron_barriers_at_the_semiconductors_upper_and_lower_faces_from_the_field_in_its_middle_eV": [1.13, 0.33], "k_mesh": [4, 4, 1], "largest_force_eV_per_angstrom": 0.081, "relaxation_settled": true, "thickest_mixed_layer_angstrom": 2.1, "contact_atoms": 49, "contact_atoms_over_3.6_angstrom_from_the_semiconductors": 32, "structure_from_the_learned_potential": {"lattice_angstrom": [[7.707, 0.0, 0.0], [0.0, 7.707, 0.0], [-2.018, -3.732, 39.109]], "species": ["Pt", "Pt", "Pt", "Pt", "Y", "Y", "Pt", "Pt", "Pt", "Pt", "Y", "Y", "Y", "Y", "P", "P", "P", "P", "Ga", "Ga", "Ga", "Ga", "P", "P", "P", "P", "Ga", "Ga", "Ga", "Ga", "P", "P", "P", "P", "Ga", "Ga", "Ga", "Ga", "P", "P", "P", "P", "Ga", "Ga", "Ga", "Ga", "P", "P", "P", "P", "Ga", "Ga", "Ga", "Ga", "P", "P", "P", "P", "Ga", "Ga", "Ga", "Ga", "P", "P", "P", "P", "Ga", "Ga", "Ga", "Ga", "P", "P", "P", "P", "Ga", "Ga", "Ga", "Ga", "Y", "Pt", "P", "P", "P", "Pt", "Y", "P", "Y", "Pt", "Pt", "Pt", "Pt", "Y", "Y", "Pt", "Pt", "Pt", "Pt", "Y", "Y", "Pt", "Pt", "Pt", "Pt", "Y", "Y", "Pt", "Pt", "Pt", "Pt", "Y", "Y", "Pt", "Pt", "Pt", "Pt", "Y", "Y"], "cartesian_positions_angstrom": [[3.582, 4.969, -15.235], [7.406, 1.137, -15.244], [5.418, 6.974, -14.771], [1.53, 3.148, -14.755], [4.395, 2.019, -14.17], [0.541, 5.892, -14.175], [5.696, 4.596, -13.525], [1.833, 0.751, -13.547], [3.427, 6.205, -12.857], [7.276, 2.334, -12.84], [1.983, 3.709, -11.819], [5.84, 7.549, -11.818], [5.765, 3.827, -10.974], [1.912, 7.685, -10.992], [3.811, 5.731, -10.428], [7.662, 1.87, -10.42], [0.029, 5.714, -10.399], [3.876, 1.861, -10.397], [1.926, 5.708, -8.827], [5.788, 5.856, -8.841], [5.776, 1.847, -8.824], [1.936, 2.001, -8.842], [1.924, 7.71, -7.528], [5.778, 3.854, -7.53], [5.784, 7.701, -7.444], [1.931, 3.851, -7.45], [3.877, 3.856, -6.104], [3.831, 0.0, -6.106], [-0.02, 3.854, -6.108], [0.026, 0.002, -6.103], [3.854, 5.781, -4.769], [3.854, 1.927, -4.769], [0.0, 5.781, -4.769], [0.0, 1.927, -4.769], [5.781, 1.927, -3.406], [5.781, 5.781, -3.406], [1.927, 1.927, -3.406], [1.927, 5.781, -3.406], [5.781, 3.854, -2.044], [5.781, 0.0, -2.044], [1.927, 3.854, -2.044], [1.927, 0.0, -2.044], [0.0, 0.0, -0.681], [0.0, 3.854, -0.681], [3.854, 0.0, -0.681], [3.854, 3.854, -0.681], [0.0, 1.927, 0.681], [0.0, 5.781, 0.681], [3.854, 1.927, 0.681], [3.854, 5.781, 0.681], [1.927, 5.781, 2.044], [1.927, 1.927, 2.044], [5.781, 5.781, 2.044], [5.781, 1.927, 2.044], [1.927, 0.0, 3.406], [1.927, 3.854, 3.406], [5.781, 0.0, 3.406], [5.781, 3.854, 3.406], [3.854, 3.854, 4.769], [3.854, 0.0, 4.769], [7.708, 3.854, 4.769], [7.708, 0.0, 4.769], [3.846, 5.772, 6.11], [3.823, 1.934, 6.153], [7.721, 5.774, 6.123], [7.726, 1.932, 6.158], [5.775, 5.79, 7.428], [5.774, 1.925, 7.46], [1.937, 5.737, 7.482], [1.921, 1.968, 7.582], [1.952, 7.664, 8.82], [5.796, 3.886, 8.848], [5.764, 7.687, 8.885], [1.925, 3.895, 9.005], [0.087, 7.033, 10.104], [3.737, 6.951, 10.222], [3.901, 4.537, 10.229], [7.681, 4.501, 10.291], [5.519, 1.922, 10.895], [1.736, 7.306, 12.137], [0.063, 1.183, 12.145], [4.088, 0.19, 12.458], [4.891, 4.12, 12.538], [7.439, 3.561, 12.602], [6.548, 6.397, 13.031], [1.531, 5.121, 13.034], [2.516, 2.362, 13.196], [3.454, 4.815, 14.402], [7.428, 1.144, 14.477], [5.388, 2.859, 14.587], [1.402, 6.576, 14.909], [4.178, 0.023, 15.368], [0.314, 3.967, 15.577], [3.246, 2.768, 16.289], [6.843, 6.904, 16.329], [5.083, 4.792, 16.554], [1.258, 0.916, 16.658], [6.112, 1.919, 17.385], [2.368, 5.806, 17.483], [7.157, 4.957, 18.308], [3.301, 1.084, 18.396], [1.42, 3.053, 18.305], [5.138, 6.77, 18.4], [0.381, 0.076, 19.303], [4.29, 3.915, 19.317], [7.159, 2.968, 20.193], [3.245, 6.876, 20.313], [1.354, 4.931, 20.257], [5.266, 1.024, 20.257], [2.394, 1.99, 21.148], [6.252, 5.847, 21.162], [3.277, 4.906, 22.168], [7.162, 1.095, 22.183], [5.196, 3.006, 22.147], [1.299, 6.823, 22.216], [4.412, 0.086, 22.999], [0.561, 3.92, 22.987]]}, "structure_relaxed_in_r2scan": {"lattice_angstrom": [[7.707, 0.0, 0.0], [0.0, 7.707, 0.0], [-2.024, -3.64, 39.112]], "species": ["Pt", "Pt", "Pt", "Pt", "Y", "Y", "Pt", "Pt", "Pt", "Pt", "Y", "Y", "Y", "Y", "P", "P", "P", "P", "Ga", "Ga", "Ga", "Ga", "P", "P", "P", "P", "Ga", "Ga", "Ga", "Ga", "P", "P", "P", "P", "Ga", "Ga", "Ga", "Ga", "P", "P", "P", "P", "Ga", "Ga", "Ga", "Ga", "P", "P", "P", "P", "Ga", "Ga", "Ga", "Ga", "P", "P", "P", "P", "Ga", "Ga", "Ga", "Ga", "P", "P", "P", "P", "Ga", "Ga", "Ga", "Ga", "P", "P", "P", "P", "Ga", "Ga", "Ga", "Ga", "Y", "Pt", "P", "P", "P", "Pt", "Y", "P", "Y", "Pt", "Pt", "Pt", "Pt", "Y", "Y", "Pt", "Pt", "Pt", "Pt", "Y", "Y", "Pt", "Pt", "Pt", "Pt", "Y", "Y", "Pt", "Pt", "Pt", "Pt", "Y", "Y", "Pt", "Pt", "Pt", "Pt", "Y", "Y"], "cartesian_positions_angstrom": [[3.562, 4.879, -15.189], [7.397, 1.037, -15.206], [5.393, 6.914, -14.774], [1.516, 3.079, -14.758], [4.37, 1.981, -14.224], [0.515, 5.848, -14.223], [5.715, 4.551, -13.571], [1.848, 0.699, -13.584], [3.447, 6.157, -12.831], [7.288, 2.298, -12.83], [2.014, 3.706, -11.888], [5.876, 7.554, -11.89], [5.772, 3.849, -11.016], [1.923, 7.705, -11.026], [3.788, 5.731, -10.422], [7.64, 1.874, -10.425], [0.025, 5.74, -10.385], [3.873, 1.889, -10.382], [1.911, 5.714, -8.842], [5.777, 5.888, -8.868], [5.764, 1.856, -8.842], [1.92, 2.032, -8.868], [1.927, 7.727, -7.543], [5.781, 3.873, -7.545], [5.782, 7.718, -7.447], [1.928, 3.866, -7.449], [3.886, 3.856, -6.132], [3.822, 0.002, -6.131], [-0.031, 3.856, -6.131], [0.033, 0.002, -6.131], [3.854, 5.781, -4.769], [3.854, 1.927, -4.769], [0.0, 5.781, -4.769], [0.0, 1.927, -4.769], [5.781, 1.927, -3.406], [5.781, 5.781, -3.406], [1.927, 1.927, -3.406], [1.927, 5.781, -3.406], [5.781, 3.854, -2.044], [5.781, 0.0, -2.044], [1.927, 3.854, -2.044], [1.927, 0.0, -2.044], [0.0, 0.0, -0.681], [0.0, 3.854, -0.681], [3.854, 0.0, -0.681], [3.854, 3.854, -0.681], [0.0, 1.927, 0.681], [0.0, 5.781, 0.681], [3.854, 1.927, 0.681], [3.854, 5.781, 0.681], [1.927, 5.781, 2.044], [1.927, 1.927, 2.044], [5.781, 5.781, 2.044], [5.781, 1.927, 2.044], [1.927, 0.0, 3.406], [1.927, 3.854, 3.406], [5.781, 0.0, 3.406], [5.781, 3.854, 3.406], [3.854, 3.854, 4.769], [3.854, 0.0, 4.769], [7.708, 3.854, 4.769], [7.708, 0.0, 4.769], [3.85, 5.773, 6.107], [3.82, 1.938, 6.144], [7.715, 5.774, 6.118], [7.72, 1.934, 6.148], [5.773, 5.783, 7.455], [5.765, 1.914, 7.478], [1.94, 5.724, 7.488], [1.916, 1.978, 7.587], [1.927, 7.673, 8.789], [5.812, 3.869, 8.845], [5.73, 7.687, 8.89], [1.933, 3.889, 9.015], [0.073, 7.075, 10.115], [3.69, 6.949, 10.237], [3.942, 4.536, 10.227], [7.668, 4.49, 10.312], [5.544, 1.9, 10.98], [1.782, 7.238, 12.086], [0.107, 1.161, 12.121], [4.115, 0.166, 12.478], [4.866, 4.118, 12.553], [7.465, 3.549, 12.644], [6.582, 6.373, 12.974], [1.519, 5.128, 13.054], [2.483, 2.303, 13.243], [3.399, 4.792, 14.401], [7.43, 1.115, 14.467], [5.39, 2.851, 14.598], [1.402, 6.63, 14.887], [4.207, 0.0, 15.354], [0.318, 3.987, 15.596], [3.265, 2.775, 16.29], [6.848, 6.91, 16.326], [5.059, 4.811, 16.541], [1.233, 0.944, 16.666], [6.12, 1.929, 17.353], [2.393, 5.839, 17.464], [7.161, 4.938, 18.285], [3.297, 1.069, 18.364], [1.452, 3.068, 18.329], [5.177, 6.749, 18.428], [0.387, 0.085, 19.296], [4.272, 3.906, 19.315], [7.167, 2.964, 20.19], [3.244, 6.892, 20.306], [1.348, 4.961, 20.255], [5.247, 1.048, 20.249], [2.415, 1.965, 21.168], [6.278, 5.804, 21.169], [3.274, 4.918, 22.162], [7.154, 1.097, 22.182], [5.191, 3.027, 22.147], [1.296, 6.85, 22.215], [4.458, 0.038, 22.994], [0.6, 3.88, 22.991]]}}, {"contact_face": "(111)", "contact_strains_percent": [0.8, -3.0], "area_angstrom2": 74.3, "formula": "Ga39P43Pt33Y19", "electron_barrier_eV": 1.2, "hole_barrier_eV": 1.04, "interface_energy_J_per_m2": 0.49, "rough_electron_barriers_at_the_semiconductors_upper_and_lower_faces_from_the_field_in_its_middle_eV": [1.11, 1.28], "k_mesh": [6, 2, 1], "largest_force_eV_per_angstrom": 0.083, "relaxation_settled": true, "thickest_mixed_layer_angstrom": 2.7, "contact_atoms": 52, "contact_atoms_over_3.6_angstrom_from_the_semiconductors": 25, "structure_from_the_learned_potential": {"lattice_angstrom": [[3.854, 3.854, 0.0], [-11.561, 7.707, 0.0], [2.785, -0.877, 35.777]], "species": ["Y", "Y", "Y", "Pt", "Pt", "Pt", "Y", "Y", "Y", "Pt", "P", "P", "Pt", "Pt", "P", "Pt", "Pt", "P", "Ga", "Ga", "Ga", "Ga", "Y", "P", "P", "P", "P", "P", "Ga", "Ga", "Ga", "Ga", "Ga", "P", "P", "P", "P", "P", "Ga", "Ga", "Ga", "Ga", "Ga", "P", "P", "P", "P", "P", "Ga", "Ga", "Ga", "Ga", "Ga", "P", "P", "P", "P", "P", "Ga", "Ga", "Ga", "Ga", "Ga", "P", "P", "P", "P", "P", "Ga", "Ga", "Ga", "Ga", "Ga", "P", "P", "P", "P", "P", "Ga", "Ga", "Ga", "Ga", "Ga", "P", "P", "P", "P", "P", "Ga", "Ga", "Ga", "Ga", "Ga", "P", "P", "P", "Pt", "Pt", "Y", "Y", "Y", "Y", "Y", "Pt", "Pt", "P", "Y", "Pt", "Pt", "Pt", "Pt", "Pt", "Pt", "Pt", "Pt", "Pt", "Y", "Y", "Y", "Pt", "Pt", "Pt", "Y", "Y", "Y", "Pt", "Pt", "Pt", "Pt", "Pt", "Pt", "Pt", "Pt", "Pt"], "cartesian_positions_angstrom": [[-4.368, 8.173, -13.832], [-3.116, 3.057, -13.86], [-9.356, 9.46, -13.754], [-0.66, 0.726, -13.231], [-7.24, 7.571, -12.862], [-1.976, 6.15, -13.09], [-0.23, 3.798, -12.591], [-5.408, 5.28, -12.225], [-6.251, 10.491, -12.044], [-4.155, 8.372, -11.066], [-4.431, 2.551, -11.249], [2.382, 3.32, -11.34], [-2.19, 1.704, -11.135], [0.576, 1.669, -10.894], [-7.503, 6.75, -10.604], [-8.161, 9.032, -10.562], [-2.872, 4.339, -11.137], [-3.738, 6.273, -10.18], [-6.227, 9.529, -9.002], [-5.693, 5.937, -8.897], [-1.042, 1.892, -8.911], [-9.761, 9.557, -8.691], [-0.327, 5.796, -8.682], [-1.914, 7.766, -7.615], [-1.904, 3.785, -7.61], [1.912, 3.885, -7.524], [-9.699, 7.578, -7.482], [-5.792, 7.776, -7.48], [-7.736, 11.551, -6.105], [-3.807, 7.73, -6.173], [-7.733, 7.685, -6.137], [-0.055, 3.816, -6.097], [-3.89, 3.92, -6.142], [0.0, 1.927, -4.769], [-7.708, 5.781, -4.769], [-7.708, 9.634, -4.769], [0.0, 5.781, -4.769], [-3.854, 5.781, -4.769], [-5.781, 9.634, -3.406], [-1.927, 5.781, -3.406], [-5.781, 5.781, -3.406], [1.927, 1.927, -3.406], [-1.927, 1.927, -3.406], [-9.634, 7.708, -2.044], [-1.927, 7.708, -2.044], [-5.781, 7.708, -2.044], [1.927, 3.854, -2.044], [-1.927, 3.854, -2.044], [-3.854, 7.708, -0.681], [0.0, 3.854, -0.681], [-3.854, 3.854, -0.681], [-7.708, 7.708, -0.681], [3.854, 3.854, -0.681], [-7.708, 5.781, 0.681], [0.0, 5.781, 0.681], [-3.854, 5.781, 0.681], [-7.708, 9.634, 0.681], [0.0, 1.927, 0.681], [-1.927, 5.781, 2.044], [-9.634, 9.634, 2.044], [-1.927, 1.927, 2.044], [-5.781, 5.781, 2.044], [-5.781, 9.634, 2.044], [-1.927, 7.708, 3.406], [1.927, 3.854, 3.406], [-1.927, 3.854, 3.406], [-5.781, 7.708, 3.406], [-9.634, 7.708, 3.406], [0.0, 3.854, 4.769], [-7.708, 7.708, 4.769], [3.854, 3.854, 4.769], [-3.854, 3.854, 4.769], [-3.854, 7.708, 4.769], [0.007, 5.776, 6.172], [-7.716, 9.638, 6.125], [-0.006, 1.939, 6.137], [-3.858, 5.768, 6.133], [-7.703, 5.778, 6.117], [-5.776, 9.639, 7.464], [-1.947, 5.788, 7.495], [-9.64, 9.632, 7.49], [-5.787, 5.804, 7.485], [-1.903, 1.892, 7.525], [-9.584, 7.707, 8.823], [-5.809, 7.726, 8.821], [-2.067, 7.708, 8.857], [-1.937, 3.852, 8.904], [2.089, 3.829, 8.909], [0.133, 3.788, 10.119], [-4.01, 3.901, 10.126], [-7.701, 7.734, 10.251], [-4.017, 8.053, 10.293], [-7.436, 11.191, 10.369], [0.235, 1.892, 11.626], [-4.092, 5.8, 11.654], [-0.0, 5.771, 11.695], [-7.854, 5.982, 12.0], [-7.565, 9.386, 12.13], [-1.967, 3.903, 12.254], [2.263, 3.601, 12.777], [-2.068, 7.621, 12.868], [-5.742, 7.649, 13.356], [-9.693, 7.802, 13.723], [-0.351, 2.31, 13.849], [-3.727, 5.438, 13.966], [-7.687, 5.746, 14.261], [0.458, 5.391, 14.597], [-7.79, 9.752, 14.986], [-0.757, 0.653, 15.918], [-6.327, 4.589, 15.689], [-1.924, 5.844, 15.979], [1.295, 2.535, 15.956], [-1.24, 3.272, 16.245], [-3.825, 3.829, 16.17], [-7.212, 7.302, 16.022], [-5.331, 9.181, 16.015], [-9.686, 7.738, 17.437], [-4.503, 6.549, 17.029], [0.638, 5.139, 17.789], [-7.379, 5.518, 18.13], [-2.382, 4.524, 18.356], [2.896, 2.904, 18.097], [-6.627, 8.546, 18.76], [-1.546, 7.432, 18.684], [-0.206, 2.124, 18.707], [-6.034, 6.026, 20.534], [-0.894, 4.746, 20.59], [-7.307, 11.152, 20.424], [-4.092, 7.916, 20.403], [-2.812, 2.809, 20.372], [-9.217, 9.211, 20.412], [-8.599, 6.639, 20.189], [-3.475, 5.349, 20.746], [1.664, 4.052, 20.295]]}, "structure_relaxed_in_r2scan": {"lattice_angstrom": [[3.854, 3.854, 0.0], [-11.561, 7.707, 0.0], [2.749, -0.884, 35.765]], "species": ["Y", "Y", "Y", "Pt", "Pt", "Pt", "Y", "Y", "Y", "Pt", "P", "P", "Pt", "Pt", "P", "Pt", "Pt", "P", "Ga", "Ga", "Ga", "Ga", "Y", "P", "P", "P", "P", "P", "Ga", "Ga", "Ga", "Ga", "Ga", "P", "P", "P", "P", "P", "Ga", "Ga", "Ga", "Ga", "Ga", "P", "P", "P", "P", "P", "Ga", "Ga", "Ga", "Ga", "Ga", "P", "P", "P", "P", "P", "Ga", "Ga", "Ga", "Ga", "Ga", "P", "P", "P", "P", "P", "Ga", "Ga", "Ga", "Ga", "Ga", "P", "P", "P", "P", "P", "Ga", "Ga", "Ga", "Ga", "Ga", "P", "P", "P", "P", "P", "Ga", "Ga", "Ga", "Ga", "Ga", "P", "P", "P", "Pt", "Pt", "Y", "Y", "Y", "Y", "Y", "Pt", "Pt", "P", "Y", "Pt", "Pt", "Pt", "Pt", "Pt", "Pt", "Pt", "Pt", "Pt", "Y", "Y", "Y", "Pt", "Pt", "Pt", "Y", "Y", "Y", "Pt", "Pt", "Pt", "Pt", "Pt", "Pt", "Pt", "Pt", "Pt"], "cartesian_positions_angstrom": [[-4.36, 8.191, -13.832], [-3.113, 3.069, -13.838], [-9.342, 9.482, -13.775], [-0.664, 0.782, -13.239], [-7.264, 7.572, -12.884], [-1.953, 6.148, -13.06], [-0.196, 3.757, -12.572], [-5.416, 5.309, -12.191], [-6.236, 10.527, -12.086], [-4.218, 8.39, -11.067], [-4.408, 2.569, -11.235], [2.401, 3.331, -11.403], [-2.19, 1.714, -11.145], [0.548, 1.585, -10.826], [-7.512, 6.763, -10.62], [-8.181, 9.046, -10.601], [-2.832, 4.335, -11.118], [-3.716, 6.296, -10.176], [-6.219, 9.539, -9.033], [-5.704, 5.955, -8.933], [-1.094, 1.857, -8.898], [-9.714, 9.543, -8.698], [-0.401, 5.804, -8.686], [-1.919, 7.802, -7.599], [-1.913, 3.761, -7.592], [1.908, 3.865, -7.51], [-9.692, 7.564, -7.485], [-5.799, 7.786, -7.488], [-7.725, 11.543, -6.109], [-3.82, 7.728, -6.179], [-7.735, 7.683, -6.145], [-0.048, 3.823, -6.099], [-3.889, 3.914, -6.144], [0.0, 1.927, -4.769], [-7.708, 5.781, -4.769], [-7.708, 9.634, -4.769], [0.0, 5.781, -4.769], [-3.854, 5.781, -4.769], [-5.781, 9.634, -3.406], [-1.927, 5.781, -3.406], [-5.781, 5.781, -3.406], [1.927, 1.927, -3.406], [-1.927, 1.927, -3.406], [-9.634, 7.708, -2.044], [-1.927, 7.708, -2.044], [-5.781, 7.708, -2.044], [1.927, 3.854, -2.044], [-1.927, 3.854, -2.044], [-3.854, 7.708, -0.681], [0.0, 3.854, -0.681], [-3.854, 3.854, -0.681], [-7.708, 7.708, -0.681], [3.854, 3.854, -0.681], [-7.708, 5.781, 0.681], [0.0, 5.781, 0.681], [-3.854, 5.781, 0.681], [-7.708, 9.634, 0.681], [0.0, 1.927, 0.681], [-1.927, 5.781, 2.044], [-9.634, 9.634, 2.044], [-1.927, 1.927, 2.044], [-5.781, 5.781, 2.044], [-5.781, 9.634, 2.044], [-1.927, 7.708, 3.406], [1.927, 3.854, 3.406], [-1.927, 3.854, 3.406], [-5.781, 7.708, 3.406], [-9.634, 7.708, 3.406], [0.0, 3.854, 4.769], [-7.708, 7.708, 4.769], [3.854, 3.854, 4.769], [-3.854, 3.854, 4.769], [-3.854, 7.708, 4.769], [0.006, 5.778, 6.165], [-7.711, 9.636, 6.123], [-0.0, 1.939, 6.135], [-3.855, 5.768, 6.134], [-7.699, 5.778, 6.117], [-5.773, 9.633, 7.469], [-1.945, 5.783, 7.508], [-9.636, 9.634, 7.496], [-5.781, 5.789, 7.492], [-1.902, 1.903, 7.526], [-9.598, 7.698, 8.823], [-5.792, 7.716, 8.827], [-2.057, 7.708, 8.869], [-1.926, 3.854, 8.911], [2.086, 3.834, 8.892], [0.146, 3.782, 10.131], [-3.99, 3.89, 10.136], [-7.7, 7.73, 10.215], [-3.998, 8.014, 10.313], [-7.479, 11.216, 10.359], [0.26, 1.885, 11.623], [-4.09, 5.793, 11.653], [0.02, 5.758, 11.731], [-7.863, 5.989, 11.982], [-7.552, 9.357, 12.078], [-1.943, 3.878, 12.286], [2.291, 3.597, 12.828], [-2.034, 7.66, 12.86], [-5.736, 7.648, 13.361], [-9.669, 7.803, 13.74], [-0.306, 2.308, 13.857], [-3.632, 5.444, 13.966], [-7.686, 5.746, 14.26], [0.418, 5.377, 14.605], [-7.788, 9.768, 14.955], [-0.803, 0.659, 15.909], [-6.339, 4.603, 15.69], [-1.945, 5.867, 16.041], [1.287, 2.503, 15.997], [-1.245, 3.287, 16.203], [-3.839, 3.838, 16.189], [-7.225, 7.306, 15.994], [-5.329, 9.176, 16.006], [-9.684, 7.729, 17.441], [-4.528, 6.554, 17.044], [0.619, 5.154, 17.786], [-7.379, 5.546, 18.128], [-2.355, 4.492, 18.364], [2.905, 2.931, 18.097], [-6.65, 8.565, 18.732], [-1.562, 7.429, 18.674], [-0.197, 2.114, 18.686], [-6.05, 6.052, 20.528], [-0.929, 4.76, 20.638], [-7.325, 11.182, 20.412], [-4.09, 7.934, 20.388], [-2.84, 2.816, 20.392], [-9.226, 9.225, 20.383], [-8.617, 6.65, 20.174], [-3.507, 5.361, 20.734], [1.63, 4.069, 20.284]]}}], "notes_on_the_results": {"notes": ["in cells 1 and 2 the two interfaces together are rich in the semiconductor's anions, as the search could choose among a face's endings and add atoms; a real contact with fewer to draw on could have another barrier", "in all of its cells the two crystals have mixed, so the interface isn't abrupt: the barrier there is that of the mixed layer found, and not of the contact's own crystal and face, and the interface energy includes the heat of that reaction, as far as this thin cell and short search let it go", "the search could add or remove atoms at the chemical potentials given, as if from a reservoir, and the interface energy includes what that gained; had the two crystals been their only source, with pure elements left over, the same cells would give 1.51 J/m², or less if those elements reacted in turn"]}, "run_times": ["structure search with the learned potential PET-MAD, 2 runs (117 to 134 atoms): 588 to 640 s each on 16 vCPUs (AMD EPYC).", "r²SCAN relaxation in our DFT code, 2 runs (117 to 134 atoms): 101 to 199 s each on 16 vCPUs (AMD EPYC).", "r²SCAN single point in our DFT code (117 atoms): 429 s on 16 vCPUs (AMD EPYC).", "r²SCAN single point in our DFT code (134 atoms): 128 s on 16 vCPUs (AMD EPYC)."]}